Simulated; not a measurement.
{"formula": "RbAm2SbS8", "space_group": "Cm", "property": "Mössbauer parameters", "of": {"nucleus": "121Sb"}, "method": {"name": "r²SCAN+rVV10", "program": "dft", "known_error": "In our tests its isomer shifts missed 16 measured ones by 0.5 mm/s on average, and its quadrupole couplings missed 83 measured ones of various elements, three of them Sb's, by 10% in the median."}, "notes": ["The parameters are for atoms at rest. Velocities are for the γ ray of 37.13 keV. The coupling is eQVzz, for the ground level's tabulated quadrupole moment Q of −543 mb (Stone, IAEA, INDC(NDS)-0833, 2021).", "The hyperfine field rests on the calculated magnetic order, leaves out its orbital and dipolar parts, and isn't given as a value. At Sb in Pd₂MnSb it was 15% too large (Phys. Rev. C 13, OSTI 7362589).", "The isomer shift is against InSb, from the density at the nucleus by a straight line that is fitted to the measured shifts of 16 sites. In our tests that line put InSb itself at +0.47 mm/s, and not at zero. How well it ranks similar crystals hasn't been tested.", "Spin–orbit coupling is left out, which can move the gradients at and beside Am and Sb. In our tests it moved some heavy elements' by next to nothing, and Bi's in Bi₂Se₃ by over half.", "The gradients are those of the magnetic state, whose order, uneven filling of the orbitals or slight distortion can give a site a gradient or an asymmetry that the structure's symmetry forbids.", "The remaining notes are on the crystal's structure and ground state.", "Nearly all the compounds of Am from which the hull is built are copies of like elements' compounds, so a missing competing phase is likelier than usual.", "A partly filled 5f shell has several states in r²SCAN, and a calculation can end in one that is up to 0.1 eV per atom above the lowest, with another gap and another ranking of the magnetic orders. In our tests against measurement, r²SCAN bound trivalent americium too weakly, by about 0.8 eV for each Am atom, and tetravalent by 0.4. So it can make americium divalent where it really isn't.", "The ground state's moments on americium are the spins alone, without the orbital moments that spin–orbit coupling brings. In trivalent americium, the usual kind, the orbital moment cancels the spin, so americium may really have no moment.", "r²SCAN puts the filled 5f levels of americium too high and the empty ones too low, which can close a gap, and then makes its magnetic order unreliable.", "r²SCAN+rVV10 can give a metal moments that are too large, or that the real one lacks, and can choose the wrong order."], "caution": "The crystal's structure or ground state is in some doubt; see the notes after the results.", "structure": {"cell": {"a": 7.959, "b": 11.249, "c": 7.137, "beta": 106.75}, "sites": [["Rb", "2a", 0, 0, 0], ["Am", "4b", 0.1281, 0.2502, 0.5418], ["Sb", "2a", 0.455, 0, 0.8394], ["S", "2a", 0.159, 0, 0.6127], ["S", "2a", 0.6369, 0, 0.6179], ["S", "4b", 0.3053, 0.3553, 0.2894], ["S", "4b", 0.3154, 0.1749, 0.2842], ["S", "4b", 0.4469, 0.2344, 0.8126]], "relaxed_in": "r²SCAN+rVV10", "starting_structure": "a guess, made by putting other elements into another crystal's structure, with its cell estimated from like compounds, by learned potentials and a fit to DFT's volumes"}, "values": {"sites": {"Sb": {"isomer_shift_mm_per_s": -3.72, "quadrupole_coupling_mm_per_s": 7.84, "Vzz_1e21_V_per_m2": -17.9, "asymmetry": 0.69, "Vzz_axis": "at 48° to its shortest bond (to S)", "contact_hyperfine_field_T": null}}}, "ground_state": {"method": "r²SCAN+rVV10", "program": "dft", "energy_above_hull_meV_per_atom": 58, "magnetic_order": "ferromagnetic", "kind_of_order_is_decided_in_this_method": false}, "notes_on_the_results": {"notes": ["At Sb the calculation gives a contact hyperfine field of −55.0 T, counted as positive along the crystal's net spin moment.", "By Löwdin's projections, Sb's valence shell holds 1.74 s and 2.42 p electrons, of which the p orbital along the axis of Vzz holds 0.94 electrons, and the two across it 0.74 each on average. These counts move charge from anions to cations, so they compare only between sites with like neighbours, and to about 0.03 electron. In our tests an imbalance of under 0.2 electron followed the gradient poorly. In a few test crystals an s electron was worth about −19 mm/s of shift, and a p electron +1.", "The remaining notes are on the crystal's structure and ground state.", "One compound that might be among its lowest competing phases, Am₆Sb₆S₁₇ (structure by analogy, space group P2_12_12_1, with 116 atoms in its primitive cell), went uncalculated, so the energy above the hull may be too low.", "The magnetic order is undecided, since the lowest states are too close to rank with confidence."]}, "run_times": {"this_property": ["r²SCAN+rVV10 single point with electric field gradients, 2 runs (12 atoms, spin-polarised): 3.6 min (288 k-points) and 5.1 min (640 k-points) on 16 vCPUs (Intel Xeon).", "r²SCAN+rVV10 single point (12 atoms, 384 k-points, spin-polarised): 2.6 min on 16 vCPUs (Intel Xeon).", "Together these used 3.0 vCPU-hours."]}}